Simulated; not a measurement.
{"film": "amorphous In–Sn oxide (In:Sn = 9:1)", "defect": "one H in an oxygen vacancy", "series": "Single H atoms in oxygen vacancies in amorphous In–Sn oxide (In:Sn = 9:1), from site to site", "method": "Plane-wave PAW DFT in our DFT code, at the one k-point (¼, ¼, ¼) and at the film's own fixed lattice. r²SCAN found the structures, with the middle of a smooth cutoff at 330 eV in the searches and then at 540 eV. HSE06, DD-PBE0 and HISS are single points at those structures, at 510 eV. DD-PBE0 has 1/ε∞ = 0.242 of exact exchange, by the film's calculated ε∞, and HISS is a double range-separated hybrid. An even number of electrons was relaxed without spin, and then tested for a lower magnetic state in r²SCAN, but in the hybrids only at saddles with a narrow gap. \"HSE06, relaxed\" is no single point, but has each structure converged again in HSE06. At each charge DFT relaxed starting structures about the site, and for a full shell that stayed there a learned potential proposed more. The lowest form at the site was taken, which needn't be the lowest in the cell. Where hops were searched, it then settled, step by step, into any lower minimum that it reaches with its electrons kept, either over less than 0.2 eV or, if that minimum is no hop away, by a way no higher than its lowest hop. Values are for the settled form unless they say otherwise. Only forms with the H on metal were searched, and a hydroxyl beside trapped electrons may lie lower, as one did by 1.1 eV in r²SCAN in a cell of amorphous SnO₂. Further electrons count as the defect's if a metal within 4.2 Å of the H has a good share of them, so their trap may be a new bond beside it. Some starts at −1 moved metals, an O or the H by 1 to 3 Å to make room for one, and how fast such a form arises is unknown. The learned potential followed up only the first round of those starts, and only where that gave a new or lower form. A formation energy has the Fermi level at the conduction edge, counts O from ½O₂ and H from ½H₂ at rest, and has Kumagai and Oba's correction for a charge's images. A level (q/q′) is the Fermi level at which those charges tie. Levels are counted from the same method's conduction edge in the perfect cell, with its atoms at rest, so a negative one is in the gap and a positive one in the band. That edge is at Γ, from a 2×2×2 mesh. Electrons that spread over more than a quarter of the atoms are the band's, and give no value. Atoms' shares and charges, lengths and harmonic wavenumbers are r²SCAN's. A free energy adds the ideal gas and three modes for each atom that comes or goes, and no other change in the film's vibrations or edges. To see whether the glass itself had relaxed, each full shell's form was undone, with any missing O put back in the best of up to 25 holes. A form one hop away wasn't, and may include such a gain. It's the end of one of the lowest few hops, and others may end lower. A metal counts as bonded to O and to H within 2.65 and 2.45 Å for In and 2.6 and 2.35 Å for Sn. A bond to O is broken or made if it passes that by 0.15 Å on both sides. Coordinates are in Å from the O, the vacant site, the H or the middle of two H.", "film's_making": "The film is modelled by 6 cubic and periodic cells of 153 atoms, with no surface and no hydrogen of their own. They're fully oxidised (In at +3, Sn at +4), so no cation dopes them, and they have no carriers. A learned potential cooled each from a melt, at 30 K/ps from 1,900 to 700 K, at no pressure. Its cations began mixed at random, and cells so small can't show whether they would separate. 6 more of this film's cells were dropped for beginning to crystallise. r²SCAN relaxed the cells to zero pressure, though a cube keeps a shear stress, mostly of 1 to 2 GPa, and aged them: it put a vacancy (neutral, and +2) or a proton at each O, or a hydride beside each metal atom, relaxed, undid that and relaxed again, and kept forms that were over 0.04 eV lower with no O–O or metal–metal bond. A wider search can still find lower ones. A sputtered or ALD film isn't made so, and its structure may differ.", "known_errors": "A random sample of defects was repeated, across some tens of amorphous oxides of In or Sn with various other cations. At the same structures, 34 r²SCAN levels differed in VASP by 0.03 eV, and 70 formation energies by 0.05 (root mean squares; 2 and 4% of the gap). From each method's conduction edge, 136 levels lay on average 0.53 eV higher in r²SCAN than in the RPA with G₀W₀'s edge, and 0.38 higher in HSE06 (20 and 14% of G₀W₀'s gap). DD-PBE0's and HISS's differed from the RPA's by 2 and 4% of it (root mean squares), though their gaps are 19 and 23% wider. None of those was a one-electron level, or that of a hydroxyl's own search. The following tests are of the same methods in amorphous In–Ga–Zn oxides, and not in this film. At 34 sites r²SCAN's search was repeated with twice the effort and another seed. Of their 60 forms, 49 kept their energy within 0.05 eV. Seven came out lower, by up to 0.4 eV (about 30% of r²SCAN's gap), and four higher, by up to 0.75. Forms in five compositions were relaxed again in cells eight times as large, in r²SCAN at the lower cutoff and with no new search. Some bare vacancies then gave their electrons to the band, and fell by 0.4 to 1.5 eV (30% of r²SCAN's gap or more), so the small cell can hold forms that a film wouldn't. They were all three neutral ones whose filled level lay within 0.3 eV of the conduction edge, three of 13 from there to 0.7, and seven of nine at +1 within 0.6, but none of 13 deeper forms. With electrons kept at the defect, 39 levels moved by 0.05 eV (root mean square; 4% of that gap), and 81 formation energies by 0.06, but 20 others, in which more than five atoms move over 0.5 Å, by 0.18 (15%). Those tests were made before starts that rearrange the film were added at −1. With about twice the starts, that form's energy then stayed within 0.05 eV at 11 of 16 sites, fell at two, by up to 0.7 eV (about half of r²SCAN's gap), and rose at three, by up to 0.5. In cells eight times as large, 20 forms with two electrons trapped beside one H were relaxed again too. Five of the nine whose filled level lay over r²SCAN's conduction edge or within 0.3 eV of it gave them to the band, but none of 11 deeper ones. With their electrons kept, their levels moved by 0.05 eV (root mean square; 3% of r²SCAN's gap).", "lab_check": "Nothing that this method gives for defects in this film has been checked against measurements. Against six measured amorphous oxides with Sn or Mg, HSE06's gaps were on average 31% too narrow, and HISS's and DD-PBE0's 12 and 15% off (root mean squares). What follows is of the same method in oxides of In, Ga and Zn alone. We found no measured thermodynamic level or formation energy of this defect in an amorphous film, so those and their trends with composition are unchecked. In crystalline ZnO, r²SCAN makes H on an O site a shallow donor, as is observed. Five of hydrogen's harmonic wavenumbers in crystalline ZnO and In₂O₃ were 5.3% from measured ones in r²SCAN (root mean square, with the stretches' anharmonicity taken out), which just misses our bar of 5%. This defect's two were 8% low and 5% high. HSE06's gap of amorphous InGaZnO₄ is 21% under measured ones, and DD-PBE0's and HISS's are 8 to 9% over.", "cell": {"atoms": "In54 Sn6 O93", "side_Å": 12.64, "film's_density_g/cm³": 6.94}, "site": "cell 6, site 152 (In2Sn), an O that was chosen at random, apart from its cell's others", "that_O_in_the_perfect_film": {"its_metals_(and_how_many_O_each_has)": "Sn at 2.10 Å (6 O), In at 2.14 Å (6 O), In at 2.17 Å (6 O)", "Bader_charge_e": -1.3, "electron's_potential_energy_over_the_mean_at_O_eV": -0.22, "atoms_within_3.5_Å_xyz": "O 0.00 0.00 0.00; Sn 0.78 -0.67 1.82; In -0.21 1.99 -0.75; In 1.42 -1.01 -1.29; In -2.67 0.19 -0.15; O -1.78 1.95 1.00; O 2.30 -1.51 0.70; O -1.92 1.12 -1.87; O -0.15 -2.42 1.66; O 2.13 0.77 2.19; O 2.51 0.97 -1.70; O -0.61 -0.06 3.21; O 0.53 -0.48 -3.21; O 1.50 2.99 -0.06; O -2.89 -1.00 1.60"}, "cell's_gap_eV": {"r²SCAN": 0.89, "HSE06": 1.84, "DD-PBE0": 2.45, "HISS": 2.77, "HSE06, relaxed": 1.92}, "calculated_static_permittivity_in_the_correction": 17.5, "charges": [{"charge": "+1", "starting_structures": "24", "hydrogen_is": "H on metal", "hydrogen": [{"nearest_O_Å": 2.694, "its_metals": "Sn at 2.07 Å (5 O), In at 2.10 Å (5 O), In at 2.22 Å (5 O)", "Bader_charge_e": -0.51}], "from_the_chosen_site_Å": 0.29, "film's_change": {"furthest_move": "O by 0.21 Å"}, "atoms_within_3.5_Å_xyz": "H 0.00 0.00 0.00; Sn 0.62 -0.81 1.81; In -0.50 1.88 -0.81; In 1.26 -1.17 -1.40; O 2.09 -1.59 0.58; O -2.01 1.78 0.91; O -0.42 -2.45 1.48; O 1.93 0.66 2.12; O -2.12 0.91 -1.84; O 2.24 0.82 -1.77; O 1.22 2.80 -0.10; In -3.13 0.12 -0.21; O -0.83 -0.16 3.10; O 0.27 -0.60 -3.22", "H's_wavenumbers_cm⁻¹": [1056, 762, 690], "formation_energy_eV": {"r²SCAN": 3.12, "HSE06": 3.04, "DD-PBE0": 3.32, "HISS": 3.66, "HSE06, relaxed": 3.07}, "of_which_the_images'_correction_in_r²SCAN_eV": 0.08, "a_lower_form_one_hop_away": {"hop": "from H on metal to a hydroxyl", "barrier_in_r²SCAN_eV": 1.49, "formation_energy_eV": {"r²SCAN": 2.89, "HSE06": 2.81, "DD-PBE0": 3.09, "HISS": 3.65, "HSE06, relaxed": 2.85}}, "to_add_for_a_free_energy_eV": {"for its O, against 0.2 bar of O₂": {"100 °C": -0.38}, "for its H, against 0.05 bar of H₂": {"100 °C": 0.27, "250 °C": 0.39}, "note": "Those two gases can't be in equilibrium together. In H₂, water sets a far lower potential for O, which wasn't calculated."}}, {"charge": "0", "starting_structures": "4, of which 4 gave electrons to the conduction band", "no_form": "r²SCAN found none here, and the hybrids weren't tried."}, {"charge": "−1", "starting_structures": "89, of which 76 gave electrons to the conduction band and 1 trapped their charge elsewhere in the film", "hydrogen_is": "H on metal", "hydrogen": [{"nearest_O_Å": 2.631, "its_metals": "In at 1.94 Å (5 O), Sn at 2.04 Å (5 O)", "Bader_charge_e": -0.5}], "trapped_electrons": {"of_the_highest_filled_level": "In with 3 O has 19% (and gains 0.63 e), In with 4 O has 17% (and gains 0.61 e)", "closest_of_those_metals": "In–In at 2.74 Å, against 3.73 in the perfect film"}, "from_the_chosen_site_Å": 0.32, "film's_change": {"furthest_move": "O by 1.81 Å", "move_over_0.5_Å": "4 O and 1 In", "bonds_broken": "10 In–O", "bonds_made": "4 In–O"}, "atoms_within_3.5_Å_xyz": "H 0.00 0.00 0.00; In 1.22 -0.75 -1.32; Sn 0.70 -0.55 1.84; In -0.42 2.38 -0.82; O 2.19 -1.32 0.63; O -0.33 -2.23 1.56; O -2.01 1.28 -1.77; O 1.91 1.06 2.11; In -3.09 0.43 -0.20; O 0.30 -0.11 -3.15; O 2.25 1.46 -1.69; O -0.81 0.09 3.09; O -2.25 2.08 0.97; O 1.02 -2.91 -1.24; In 1.19 2.84 1.35", "H's_wavenumbers_cm⁻¹": [1105, 941, 663], "trapped_electrons'_Kohn–Sham_level_eV": {"r²SCAN": -0.52, "HSE06": -1.14, "DD-PBE0": -1.74, "HISS": -1.8, "HSE06, relaxed": -1.18}, "formation_energy_eV": {"r²SCAN": 5.57, "HSE06": 5.21, "DD-PBE0": 4.94, "HISS": 5.24, "HSE06, relaxed": 5.19}, "of_which_the_images'_correction_in_r²SCAN_eV": 0.02, "to_add_for_a_free_energy_eV": {"for its O, against 0.2 bar of O₂": {"100 °C": -0.38}, "for its H, against 0.05 bar of H₂": {"100 °C": 0.28}, "note": "Those two gases can't be in equilibrium together. In H₂, water sets a far lower potential for O, which wasn't calculated."}}], "level_(+1/−1)_from_the_conduction_edge_eV": {"r²SCAN": 1.23, "HSE06": 1.09, "DD-PBE0": 0.81, "HISS": 0.79, "HSE06, relaxed": 1.06}, "that_level_with_the_lower_forms_one_hop_away_eV": {"r²SCAN": 1.34, "HSE06": 1.2, "DD-PBE0": 0.92, "HISS": 0.79, "HSE06, relaxed": 1.17}, "stable_charge_at_the_conduction_edge,_before_any_hop": {"r²SCAN": "+1", "HSE06": "+1", "DD-PBE0": "+1", "HISS": "+1", "HSE06, relaxed": "+1"}, "those_methods_agree_on_it": true, "formation_energy_of_this_site's_vacancy_with_no_H,_before_any_settling_elsewhere,_by_charge_eV": {"0": {"r²SCAN": 4.08, "HSE06": 3.92, "DD-PBE0": 3.94, "HISS": 4.49, "HSE06, relaxed": 3.91}}, "energy_of_filling_it_from_H₂,_for_each_H,_with_electrons_at_the_conduction_edge_eV": {"from charge 0 to +1": {"r²SCAN": -0.96, "HSE06": -0.89, "DD-PBE0": -0.62, "HISS": -0.83, "HSE06, relaxed": -0.84}}, "note_on_the_runs": "A run of rough relaxations has up to four, with the time of all and the steps of the longest.", "run_times": ["rough r²SCAN relaxations of a search, in our DFT code, 51 runs (153 atoms): 67 to 1,783 s each on 4 vCPUs (AMD EPYC, AMD EPYC 9755, Intel Xeon).", "relaxations with a learned potential, and not DFT (153 atoms): 7 s on one shared H100.", "r²SCAN relaxation and single point, in our DFT code, 3 runs (153 atoms): 204 to 624 s each on 8 vCPUs (AMD EPYC, AMD EPYC 9755, Intel Xeon).", "single points in HSE06, DD-PBE0, HISS, with the search for lower states, in our DFT code, 3 runs (153 atoms): 51 to 67 s each on one H100.", "HSE06 relaxation and single point, in our DFT code, 3 runs (153 atoms): 20 to 25 s each on one H100.", "r²SCAN force constants by finite differences, in our DFT code, 3 runs (153 atoms): 217 to 277 s each on 8 vCPUs (AMD EPYC, AMD EPYC 9755, Intel Xeon).", "the molecule O₂ in each method, in our DFT code (2 atoms): 290 s on 8 vCPUs (AMD EPYC).", "the molecule H₂ in each method, in our DFT code (2 atoms): 97 s on 8 vCPUs (AMD EPYC).", "single points in r²SCAN, HSE06, DD-PBE0, HISS, with the search for lower states, in our DFT code (153 atoms): 100 s on one H100.", "single points in HSE06, with the search for lower states, in our DFT code (153 atoms): 40 s on one H100."]}